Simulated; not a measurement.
{"formula": "Rb2Ba(CO3)2", "space_group": "R-3m", "property": "spin–orbit splittings at the band edges", "method": {"name": "r²SCAN with spin–orbit coupling", "program": "dft", "known_error": "In our tests on 11 semiconductors with no atom heavier than tellurium, r²SCAN's split-off energies were typically 5% under the measured ones (in Carrier and Wei, arXiv:cond-mat/0403409), while its gaps are usually too narrow, and its spin splittings have had only one test against measurement (Sakano et al., arXiv:1205.3005)."}, "notes": ["The bands, and so the gap, were made self-consistent with spin–orbit coupling, with no atom moved.", "The crystal has an inversion, which with time reversal keeps every level twofold, so no band's spins are split.", "The remaining notes are on the crystal's structure and ground state.", "The gap in r²SCAN is typically 20 to 30% too narrow, by our tests."], "structure": {"cell": {"a": 5.668, "c": 20.441}, "sites": [["Rb", "6c", 0, 0, 0.2016], ["Ba", "3a", 0, 0, 0], ["C", "6c", 0, 0, 0.4194], ["O", "18h", 0.1315, 0.8685, 0.5807]], "relaxed_in": "r²SCAN", "starting_structure": "a calculated one, made by putting other elements into a structure from the Materials Project or the Crystallography Open Database and relaxing it with the learned potential PET-OMat"}, "values": {"r²SCAN_gap_without_the_coupling_eV": 4.15, "r²SCAN_gap_with_the_coupling_eV": 4.15, "valence_top_at": "Γ", "conduction_bottom_at": "Γ", "valence_spin_splitting_meV": 0, "valence_spin_splitting_coefficient_α_eV_Å": 0, "conduction_spin_splitting_meV": 0, "conduction_spin_splitting_coefficient_α_eV_Å": 0}, "ground_state": {"method": "r²SCAN", "program": "dft", "energy_above_hull_meV_per_atom": 25, "magnetic_order": "none"}, "notes_on_the_results": {"notes": ["Without the coupling, neither edge is a threefold level that lies clear of the other bands, so no split-off energy is given."]}, "run_times": {"this_property": ["r²SCAN+SOC single point with band energies (11 atoms, 4×4×4 k-mesh, with a search for the band edges over many further k-points): 6 s on 16 vCPUs (Intel Xeon)."]}}